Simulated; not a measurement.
{"film": "amorphous In–Ga–Zn oxide (In:Ga:Zn = 2:1:2)", "defect": "an oxygen vacancy", "method": "Plane-wave PAW DFT in VASP 6.6.1, with the potentials In_d, Ga_d_GW, Zn, O and H, at 450 eV, in a periodic amorphous cell of about 72 metal atoms, made self-consistent at the one k-point (¼, ¼, ¼). Each run begins with a rough one in PBEsol, which in a charged cell gives a BRMIX warning, as it starts from neutral atoms. Every run is a single point at a structure that r²SCAN relaxed in our DFT code, in a cell that a learned potential had quenched. A defect's structure is a minimum from a search about one site. It needn't be the lowest there, nor its charge the stable one. The cell has one defect for about 100 O, and a uniform background cancels any charge. Its O are matched to the perfect film's by the least movement, which also names any vacant site, and a distance from the defect is from the nearest of that site and its H. r²SCAN and LAK are meta-GGAs, and HSE06 is a screened hybrid. A shift is a core electron's binding energy, as XPS sees it, less its element's mean in the perfect cell. An initial-state shift has no hole, and is that of the depth of r²SCAN's 1s level, for the metals too. A shift with the hole comes from the cost in total energy of taking an electron from one atom's O 1s, In 3d, Ga 2p or Zn 2p shell and out of the cell, while the valence electrons relax, without spin, and the atoms and the other core electrons are held. That cost less the 1s level's depth is set against its mean over eight O, or two atoms of that metal, drawn at random from the perfect cell, and the difference is added to the initial-state shift. A defect's cell is aligned with the perfect one on the levels of the half of the atoms that lie furthest from the defect. The atoms described are any hydroxyl's O, the nearest metal to any H on metal and, where electrons are trapped, the nearby metal or pair of metals whose spheres gain most s electrons in r²SCAN. Beside an H, those must also match the metals that hold the electrons in our DFT code. If that leaves no O or no metal, the most changed one is added, which is that within 4 Å whose 1s level the defect moves most, up or down. In, Ga and Zn count as bonded to O within 2.65, 2.35 and 2.5 Å, and to H within 2.45, 2.2 and 2.25, and H to O within 1.3.", "film's_making": "The film is modelled by 7 cubic, periodic and stoichiometric cells of 161 atoms, with no surface and no hydrogen of their own. A learned potential cooled each from a melt, at 10 K/ps from 1,900 to 700 K, at no pressure. 1 more of this film's cells was dropped for beginning to crystallise. r²SCAN relaxed the cells to zero pressure, though a cube keeps a shear stress of about 1 GPa, and aged them: it put a vacancy (neutral, and +2) or a proton at each O, or a hydride beside each metal atom, relaxed, undid that and relaxed again, and kept any form that was over 0.04 eV lower with no O–O or metal–metal bond. A wider search can still find lower ones. A sputtered or ALD film isn't made so, and its structure may differ.", "known_errors": "An initial-state shift can have the wrong sign beside a defect: in our first 450 or so defects, r²SCAN's hole added 0.4 to 1.0 eV at a hydroxyl, and took 0.3 to 1.0 eV from a metal with trapped electrons, 0.2 ± 0.1 from a hydride's metal and 0.1 ± 0.2 from an O beside a vacancy. Beside a charged defect that was alone, with no free carriers, the shifts would be roughly 0.2 eV higher for each positive charge and lower for each negative one, which can be 100% of them, and that isn't added. The few drawn atoms leave the zero of the shifts with a hole unsure by about 0.04 eV, or 8% of a shift of 0.5 eV. In five defects' cells, a cutoff of 600 eV or four k-points moved r²SCAN's shifts by at most 0.01 eV, or 2% of their mean size. Between gases, such shifts were within about 5% of those of PySCF with all electrons, though each metal had only two or three gases. No larger cell was tried, and no second code has repeated a film.", "lab_check": "Against hydroxyls' measured O 1s shifts in eight crystalline hydroxides and oxyhydroxides, r²SCAN's were 14% (0.16 eV) off on average, mostly too small, which passes our bar of 25%. LAK's and HSE06's were 12% off. In amorphous InGaZnO₄, ZnGa₂O₄ and ZnAl₂O₄, seven separations of O 1s from a metal's line, less the same in that metal's own oxide, were 92% (0.23 eV) off in r²SCAN, which misses that bar, though the sources themselves scatter by 0.1 to 0.3 eV. The shifts of metal–metal bonds in GaSe and InSe had the right sign and were 33% too small, but are too few for a test. No shift at a vacancy or a hydride was checked.", "series": "XPS shifts: oxygen vacancies in amorphous In–Ga–Zn oxide (In:Ga:Zn = 2:1:2)", "cell": {"name": "cell 3, site 115", "atoms_with_no_defect": "In28 Ga14 Zn28 O91", "side_Å": 12.62, "film's_density_g/cm³": 6.03}, "charge": "0", "metals_about_the_vacant_site_in_the_perfect_film": "In3Ga", "atoms_within_4_Å_of_the_defect_or_described_below,_by_their_numbers_in_this_cell,_xyz_in_Å": "the vacant site: 0.00 0.00 0.00; Ga 38: 0.52 0.93 -1.45; In 12: -1.90 0.61 -0.29; In 17: -0.30 -2.38 0.02; In 2: 1.54 -0.16 1.97; O 137: 2.35 0.63 -1.19; O 78: 1.59 1.86 1.29; O 116: -1.87 -1.47 -1.46; O 138: -1.87 -1.68 1.21; O 119: 1.48 -2.09 1.23; O 112: -0.34 0.20 3.02; O 118: -1.41 2.62 0.81; O 142: 0.35 -0.05 -3.10; O 101: 1.00 -2.81 -1.58; O 111: 0.41 2.86 -1.74; O 149: -2.20 1.27 -2.34; Ga 28: 3.07 1.64 0.15; Zn 45: -0.05 3.80 -0.04; In 16: -1.71 -0.52 -3.36; In 18: -2.31 -0.69 2.96; In 27: -1.05 2.27 2.90; O 147: 3.74 0.17 1.15; O 159: -3.96 0.19 -0.37", "about_this_form": ["In r²SCAN this form's highest filled level lies 0.3 to 0.7 eV under the conduction edge. "], "atoms": [{"line": "O 1s of atom 137", "is": "the most changed O within 4 Å", "neighbours_(and_how_many_O_each_metal_has)": "Ga at 1.83 Å (4 O), Ga at 1.86 Å (3 O), Zn at 1.93 Å (4 O)", "from_the_defect_Å": 2.71, "in_the_perfect_film": "Ga at 1.81 Å (4 O), Ga at 1.88 Å (5 O), Zn at 1.93 Å (5 O)", "moved_from_there_Å": 0.09, "initial-state_shift_in_r²SCAN_eV": 0.42, "of_which_the_change_from_the_perfect_film_eV": 0.53, "shift_with_the_hole_eV": {"r²SCAN": 0.49, "LAK": 0.48, "HSE06": 0.5}}, {"line": "Ga 2p of atom 38", "is": "a metal with a share of the trapped electrons", "neighbours": "O at 1.86, 1.93 and 1.96 Å; nearest metal In at 2.70 Å", "from_the_defect_Å": 1.8, "in_the_perfect_film": "O at 1.88, 1.89, 1.90, 1.95 and 2.11 Å; nearest metal Zn at 3.05 Å", "moved_from_there_Å": 0.14, "s_electrons_gained_in_r²SCAN": 0.13, "initial-state_shift_in_r²SCAN_eV": 0.48, "of_which_the_change_from_the_perfect_film_eV": 0.36, "shift_with_the_hole_eV": {"r²SCAN": -0.23, "LAK": -0.25, "HSE06": -0.25}}, {"line": "In 3d of atom 12", "is": "a metal with a share of the trapped electrons", "neighbours": "O at 2.11, 2.18, 2.34 and 2.39 Å; nearest metal Ga at 2.70 Å", "from_the_defect_Å": 2.01, "in_the_perfect_film": "O at 2.07, 2.15, 2.23, 2.25, 2.35 and 2.49 Å; nearest metal Ga at 3.12 Å", "moved_from_there_Å": 0.45, "s_electrons_gained_in_r²SCAN": 0.12, "initial-state_shift_in_r²SCAN_eV": 0.38, "of_which_the_change_from_the_perfect_film_eV": 0.03, "shift_with_the_hole_eV": {"r²SCAN": -0.19, "LAK": -0.2, "HSE06": -0.23}}], "other_atoms_within_4_Å": {"columns": "the atom (and its neighbours), its distance from the defect in Å, its initial-state shift in r²SCAN, and the change in that from the perfect film, in eV", "rows": ["In 17 (5 O, was 6 O) 2.40 -0.03 0.48", "In 2 (5 O, was 6 O) 2.50 0.09 0.16", "O 78 (In2Ga, was In2GaZn) 2.76 -0.07 -0.07", "O 116 (In4, was In3) 2.79 -0.41 0.34", "O 138 (In2Zn, was In3Zn) 2.79 -0.12 -0.04", "O 119 (In2Zn) 2.84 -0.19 0.44", "O 112 (In3Zn) 3.04 0.08 -0.03", "O 118 (In2Zn2) 3.08 0.10 -0.18", "O 142 (In3Ga) 3.12 0.31 0.04", "O 101 (In3) 3.37 0.07 0.22", "O 111 (In2GaZn) 3.37 0.46 0.09", "O 149 (In3, was In3Ga) 3.45 -0.51 -0.50", "Ga 28 (4 O) 3.49 0.23 0.15", "Zn 45 (4 O) 3.80 0.30 -0.03", "In 16 (5 O) 3.81 -0.19 -0.17", "In 18 (5 O) 3.82 -0.16 -0.16", "In 27 (6 O) 3.84 0.00 -0.08", "O 147 (In2GaZn) 3.92 0.59 0.14", "O 159 (In3) 3.98 -0.06 0.01"]}, "initial-state_shifts_in_r²SCAN_of_the_cell's_90_O": {"mean_change_from_the_perfect_film_of_the_13_within_4_Å_eV": 0.08, "greatest_eV": {"here": 0.59, "at_the_same_sites_in_the_perfect_film": 0.59}, "number_over_+0.8_eV": {"here": 0, "at_the_same_sites_in_the_perfect_film": 0}}, "mean_seconds_for_one_hole_on_16_vCPUs,_with_the_last_two_starting_from_r²SCAN's_orbitals": {"the start in PBEsol": 227, "r²SCAN": 379, "LAK": 506, "HSE06": 2271}, "run_times": ["r²SCAN ground state, with core levels and field gradients, in VASP, 2 runs (160 to 161 atoms): 477 to 564 s each on 16 vCPUs (AMD EPYC, Intel Xeon).", "single points with a core hole in r²SCAN, then LAK, then HSE06, in VASP, 3 runs (160 atoms): 2,494 to 4,710 s each on 16 vCPUs (AMD EPYC, Intel Xeon).", "LAK ground state, with core levels and field gradients, in VASP (160 atoms): 748 s on 16 vCPUs (AMD EPYC).", "HSE06 ground state, with core levels and field gradients, in VASP (160 atoms): 2,575 s on 16 vCPUs (Intel Xeon)."]}